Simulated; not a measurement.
{"formula": "Er(BH4)3", "space_group": "Fm-3c", "property": "refractive index and optical absorption", "method": {"name": "r²SCAN by independent particles, moved to HSE06's gap, without excitons, local fields, phonons or spin–orbit coupling", "program": "our DFT code", "known_error": "We have no test with 4f electrons held in the core, and in our tests on 54 other crystals with direct gaps over 1.2 eV, it missed the refractive index measured below the gap by 3% on average."}, "notes": ["The 4f electrons of Er are held in the core, so every transition from or to them is missing, and the real crystal can absorb light below these onsets.", "The remaining notes are on the crystal's structure and ground state.", "Er is calculated as trivalent, with its 4f electrons held in the core, so their moment and levels are left out. Its PAW file is pslibrary's, regenerated with an added f projector that was set by agreement with VASP.", "The gap in r²SCAN is usually too narrow, but the 4f levels that are left out, above all Pr's and Tb's, can really lie inside a wide gap, and make the real one narrower still."], "values": {"refractive_index_at_long_wavelengths": 1.64, "electronic_permittivity": 2.68, "refractive_index_at_589_nm": 1.66, "abbe_number": 35, "onset_of_direct_absorption_at_1_per_μm_eV": 5.97, "onset_above_band_gap_eV": 0.0, "onset_of_direct_absorption_at_10_per_μm_eV": 6.14, "direct_absorption_at_589_nm_per_μm": 0, "efficiency_of_an_ideal_solar_cell_0.5_μm_thick_by_direct_absorption_percent": 0.0}, "structure": {"cell": {"a": 10.869}, "sites": [["Er", "8b", 0, 0, 0], ["B", "24c", 0.25, 0, 0], ["H", "96i", 0, 0.0936, 0.1878]], "relaxed_in": "r²SCAN", "starting_structure": "a calculated one from the Alexandria database"}, "ground_state": {"method": "r²SCAN", "program": "our DFT code", "energy_above_hull_meV_per_atom": 0, "magnetic_order_without_4f_moments": "none"}, "notes_on_the_results": {"notes": ["Every transition is moved up by 0.79 eV, which makes the least direct gap 5.97 eV, as in HSE06. That is also its band gap.", "The transition across r²SCAN's least direct gap, at Γ, is allowed: its Kane energy 2|p|²/m is 2.50 eV, as a mean over polarisations. Several states lie at each end, and the Kane energy is summed over those at one end.", "Up to 13 eV, the mean ε₂, smoothed by 0.1 eV, has peaks of 3.5 at 8.1 eV, 3.3 at 9.4 eV, 3.7 at 10.7 eV and 3.3 at 11.4 eV.", "The onsets share the error of HSE06's gap. In our tests on crystals other than halides to which it gave 4 to 6 eV, HSE06 missed 14 measured band gaps by 0.4 eV on average, nearly always too narrow, and 28 edges of absorption by as much, either way."]}, "run_times": {"this_property": ["Our DFT code, HSE06 single point with band energies (32 atoms, 16 k-points, bands at 2 k-points): 60 s on 16 vCPUs (Intel Xeon).", "Our DFT code, r²SCAN single point with independent-particle optics (32 atoms, 4×4×4 k-mesh, 120 bands, k·p interpolation between the k-points): 41 s on 4 vCPUs (Intel Xeon).", "Our DFT code, r²SCAN single point with independent-particle optics (32 atoms, 4×4×4 k-mesh, 1 k-point for the optics, 63 empty bands): 10 s on 4 vCPUs (Intel Xeon).", "Together these used 19 vCPU-minutes."]}}